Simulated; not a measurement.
{"fragment": "N", "formula": "N", "covered_by": "C*, 10 in the cell, or 9.0 a nm²", "face": "Mo(321)", "about": "Part of a network of reactions for the thermal atomic layer deposition of Mo on itself. The slab was cut from the crystal at rev-vdW-DF2's lattice (a = 3.149 Å), and is 8.2 Å thick, with its lowest 45% of atoms held. It has narrow (110) terraces, between close-packed steps. In rev-vdW-DF2's tests of this slab with Cl, CO and an adatom, a finer k-mesh than the energies' moved an energy of adsorption by up to 0.02 eV (0.9%), a wider cell (where the site was the same) by 0.010 eV (0.5%), and more held layers by 0.007 eV (0.4%), where the percentages are of those energies' mean size.", "method": "Plane-wave PAW DFT in our DFT code. rev-vdW-DF2 made the structures and vibrations, from starts that learned potentials proposed, and r²SCAN+rVV10, optB88-vdW and RPBE are single points on those structures. optB88-vdW is close kin to rev-vdW-DF2, so their agreement shows little. RPBE has no dispersion, so it binds large fragments too weakly, to the slab and to each other. A star marks what is adsorbed. Energies are electronic, with no zero-point energy unless they say so. PET-MAD ran with D3 dispersion. The slab is Mo66, with its lowest 30 atoms held, in a cell of 1.11 nm² by 22.5 Å, with a dipole correction. Its k-mesh is 2×2 shifted for structures and 3×3 for energies, which are extrapolated from a Gaussian smearing of 0.2 eV. Each energy had a search for lower electronic states. rev-vdW-DF2's also tested for a magnet, and the other methods have spin only where it found one. In a bond or a structure the slab's atoms are marked (s) and the layer's (l), and z is from the slab's highest atom under the layer alone. Atoms count as bonded within 1.22 times the sum of their covalent radii plus 0.1 Å, and hollows of different stacking aren't told apart. Wavenumbers are with the slab held still, so by the reduced mass the stretch of a bond to one of its atoms is too low, by up to about half where that atom is much the lighter. The layer is held still too, so the stretch of a heavy atom's bond to one of its light atoms can be several times too low. The layer's copies are spectators, and whatever the equation names is added to them. Every structure has that same count, which stay whole on the slab but are arranged anew, and its energy is taken against the layer alone, as its own search arranged it, which needn't be the lowest way. What is added can squeeze the spectators into the rest of a small cell, which can cost more than on a wide face at this coverage. Only a metal atom that is added, bare or in a complex, may bond to spectators, and not if one of its ligands is their like. Any other bond to one counts as another species, and so as another step. Whether such a layer would form, or last at a process's temperature, isn't tested here.", "the_layer_alone_in_rev-vdW-DF2": {"copies_by_their_bonds": {"C to 5 Mo": 8, "C to 4 Mo": 2}, "it_rebuilds_the_face": "It moves atoms of the slab by up to about 1.4 Å."}, "known_errors": ["Against 9 binding energies of H, O and small molecules on Ru, Rh and Ir, derived from measurements, the mean absolute error was 0.33 eV (29% of the mean size) in rev-vdW-DF2, 0.49 (43%) in r²SCAN+rVV10, 0.33 (29%) in optB88-vdW and 0.29 (25%) in RPBE. In rev-vdW-DF2, all of them were too strong. RPBE's error is mostly that of NH₃ and two alkanes, which it binds too weakly or not at all. In rev-vdW-DF2, 7 differences between them of over 0.2 eV (0.61 on average) were 25% off, and 100% had the right sign. So rev-vdW-DF2 missed our pass mark (0.2 eV and 25%, with differences under 50% off and 85% right in sign). Trends between faces are barely tested. No measured case had a halogen, a precursor or a large ligand, or was on Mo or a compound.", "That check is of clean faces. Among spectators only two values were checked, water's binding among O on Ru and CO's barrier to burning among O on Rh (with 0.44 of a layer, against the measured 0.5), and the mean absolute error was 0.18 eV (20% of the mean size) in rev-vdW-DF2, 0.33 (37%) in r²SCAN+rVV10, 0.18 (21%) in optB88-vdW and 0.27 (30%) in RPBE. These are too few for a pass.", "A lower arrangement may exist. A fragment that is no step's reactant has seldom had such a start.", "Of 161 random states and tops on covered faces, a search twice as long from another seed found one lower by over 0.1 eV for 29 (18%), by 1.12 eV at most, and only a higher one for 25. It found one for 1 of the 2 that had none.", "In 14 random cases with no spin in the narrower cells, VASP's r²SCAN+rVV10 gave the saddles' heights over their two ends within 0.008 eV of this program's on average (1.0% of their mean size), and 0.04 eV at worst."], "search": "The learned potential PET-MAD relaxed 124 starts, and then 64 changes to the lowest. Some were set aside, as two spectators came within bonding distance (46 starts); it bonded to a spectator (13 starts); one of the slab's atoms left its site (5 starts). Another learned potential relaxed the lowest again. DFT relaxed 5 of the proposed structures.", "reaction": "NH3(g) → N* + 1.5 H2(g)", "its_energy_eV": {"covered": {"rev-vdW-DF2": -0.49, "r²SCAN+rVV10": -0.47, "optB88-vdW": -0.4, "RPBE": -0.11, "range": "0.38 eV, 103% of their mean size (0.09 eV without RPBE)", "signs": "agree"}, "clean": {"rev-vdW-DF2": -0.85, "r²SCAN+rVV10": -0.86, "optB88-vdW": -0.89, "RPBE": -0.5}}, "rise_from_the_clean_face_eV": {"rev-vdW-DF2": 0.36, "r²SCAN+rVV10": 0.39, "optB88-vdW": 0.49, "RPBE": 0.39, "range": "0.13 eV, 32% of their mean size (0.13 eV without RPBE)", "signs": "agree"}, "in_rev-vdW-DF2": {"bonded": "N to 2 Mo", "bonded_on_the_clean_face": "N to 3 Mo", "bonds_to_the_slab_Å": {"N1–Mo(s)": [1.85, 1.9]}, "bader_charge_e": -1.05, "work_function_eV": {"the_layer_alone": 4.59, "with_it": 4.88}, "wavenumbers_cm-1": "205 477 691", "to_the_nearest_spectators_Å": ["N1–C(l) 3.17", "N1–C(l) 3.24", "N1–C(l) 3.27"], "structure_Å": "N1 0.00 0.00 1.36; Mo(s) 1.19 -0.37 -0.01; Mo(s) -1.34 0.45 0.09; C(l) 2.31 1.35 -0.33; C(l) -0.81 2.22 -0.86; C(l) 1.27 -2.47 -0.36"}, "notes_on_the_results": {"doubts": ["N*, with the layer, moves an atom of the slab by about 1.76 Å, so it doesn't simply lie on the face as that was cut."]}, "run_times": ["a search for a fragment's layers with the learned potential PET-MAD (84 atoms): 1,923 s on 16 vCPUs (AMD EPYC).", "anneals by molecular dynamics, and relaxations with a learned potential, and not DFT (76 atoms): 107 s on one shared H100.", "relaxations with a learned potential, and not DFT, 2 runs (76 to 77 atoms): 1 to 2 s each on one shared H100.", "rev-vdW-DF2 relaxation of a slab in our DFT code, 10 runs (76 to 77 atoms): 61 to 451 s each on 16 vCPUs (AMD EPYC, Intel Xeon).", "rev-vdW-DF2 single point on a slab in our DFT code, with a search for lower electronic states, 3 runs (76 to 77 atoms): 53 to 1,008 s each on 16 vCPUs (AMD EPYC, Intel Xeon).", "a search for a fragment's poses with the learned potential PET-MAD (67 atoms): 57 s on 16 vCPUs (AMD EPYC).", "a search for a fragment's poses among spectators with the learned potential PET-MAD (77 atoms): 664 s on 16 vCPUs (Intel Xeon).", "r²SCAN+rVV10 single point on a slab in our DFT code, with a search for lower electronic states, 2 runs (76 to 77 atoms): 125 to 341 s each on 16 vCPUs (AMD EPYC).", "optB88-vdW single point on a slab in our DFT code, with a search for lower electronic states, 2 runs (76 to 77 atoms): 56 to 65 s each on 16 vCPUs (AMD EPYC).", "RPBE single point on a slab in our DFT code, with a search for lower electronic states, 2 runs (76 to 77 atoms): 45 to 55 s each on 16 vCPUs (AMD EPYC).", "rev-vdW-DF2 force constants of an adsorbate by finite differences in our DFT code (77 atoms): 155 s on 16 vCPUs (Intel Xeon)."]}